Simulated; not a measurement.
{"material": "amorphous SiO₂/largely crystalline HfO₂ with an oxide layer of 75% Be and 25% Ga", "family": "dipole layers between amorphous silica and largely crystalline hafnia", "design": {"dopant": "Ga", "codopant": "Be", "share": 75}, "added_cations_1e14_per_cm2": {"Be": 5.44, "Ga": 1.81}, "method": "Learned potentials made this structure. NEP89 quenched the two films, and PET-MAD relaxed them, and then, with every mass set to 25 u, melted the middle of the stack at 5000 K, held it at 3200 K for 4.5 ps, cooled it to 1400 K in 9 ps and then to 100 K, and relaxed it. r²SCAN at 500 eV (PAW, Γ point, dipole correction) then relaxed it for up to 12 steps, towards 0.12 eV/Å. Atoms tagged 0 stayed where the potentials put them, and those tagged 2 moved as one body. The undoped stacks' and crystalline oxides' values were calculated beforehand in the DFT code, with the same PAW files. A threshold shift is the vacuum step of a blank, which is the same stack with a layer of HfO₂, less this stack's.", "check_against_measurements": "This method missed its check: for six elements, differences between mean shifts were 0.32 V off, where 0.25 was allowed and predicting no change gives 0.44. That supports a large change's direction, and not its size. The other quantities are unchecked. No measured shift was compared for Be. No measured shift was compared for Ga.", "limits": "There is no silicon channel, gate metal or fixed charge, and the layer was put at the interface by hand. The potentials have no explicit long-range electrostatics. PET-MAD's energies favour large dipoles more than r²SCAN's do, so it probably exaggerates differences between layers. The slab's free faces can set its gap. The melt's height is fixed by an assumed volume for each oxide, which the added thickness mostly repeats.", "note": "This is one small glass. Its step scatters from glass to glass by 0.6 to 1.2 V, depending on the layer, so only the mean of many is a prediction. A state's shares are as the DFT code divides it among the atoms, and another division would give other shares.", "zero_of_the_shifts": "The blank only adds HfO₂ to HfO₂, which should shift nothing, yet its vacuum step lies 0.26 ± 0.05 V from that of the stack with no layer, for an unknown cause. So the zero of these shifts is unsure by about that much, and those from the blank were mostly more negative than the measured ones.", "threshold_shift_of_all_cells_V": {"mean": 0.144, "standard_error": 0.078, "cells": 127, "mean_from_the_stack_with_no_layer": 0.412}, "r2SCAN": {"vacuum_step_hafnia_less_silica_eV": -1.588, "slab_gap_eV": 4.008, "highest_filled_state_shares": {"O": 0.93, "Si": 0.0, "Hf": 0.04, "Be": 0.03, "Ga": 0.0}, "lowest_empty_state_shares": {"O": 0.38, "Si": 0.0, "Hf": 0.62, "Be": 0.0, "Ga": 0.0}, "threshold_shift_V": 0.206, "largest_force_left_eV_per_angstrom": 0.099, "dopants": {"Be": {"effective_coordination_number": 3.41, "oxygen_bond_angstrom": 1.595, "share_of_its_oxygens_on_Si": 0.12, "share_of_its_oxygens_on_Hf": 0.88}, "Ga": {"effective_coordination_number": 4.06, "oxygen_bond_angstrom": 1.883, "share_of_its_oxygens_on_Si": 0.62, "share_of_its_oxygens_on_Hf": 0.5}}, "Si_O_Si_bridges": 43, "oxygens_on_one_Si": 10, "O_O_bonds": 0}, "structure_from_the_learned_potentials": {"cell_angstrom": [10.5, 10.5, 28.0], "elements": "O O O O O O O O Si O Si O O O Si O Si O O Si O Si O O Si Si Si O O O Si O O O Si O Si O O O Si O O O O O O O O Si Si Si Si O Si O O O O Si O O Si O Si O Si O O O Si Si Hf O O Hf Hf O O O O Hf O O O O O Hf O Hf O O O O Hf O O Hf O Hf O Hf O O O O O O Hf O O O O Hf Hf Hf O Hf O O Hf O O O Hf O Hf O O O Hf Hf O O Hf O Hf O O O Hf O Hf O Be O O Be O Be Be O O Ga O O Be Ga O O Be", "tags": "00101010110110110010100000011110010101010110100010100010111100111010101121212222121221211112112121121212221122221211212211212212212211211112121111111111111111111", "positions_angstrom": [[5.346, 7.885, 5.542], [6.791, 5.822, 5.943], [5.768, 0.127, 10.153], [0.037, 2.566, 6.758], [6.474, 6.619, 12.491], [3.437, 4.273, 8.177], [5.759, 3.569, 11.85], [1.665, 0.792, 5.79], [3.517, 8.781, 11.025], [7.006, 2.231, 9.849], [1.586, 2.216, 6.552], [7.33, 4.723, 10.049], [10.042, 8.479, 10.974], [2.336, 8.826, 7.288], [7.194, 0.688, 9.536], [1.872, 3.272, 10.178], [7.77, 0.373, 6.391], [4.191, 5.452, 5.918], [7.313, 4.504, 14.086], [1.474, 7.513, 7.765], [4.279, 1.153, 12.284], [8.383, 5.905, 6.212], [7.542, 0.557, 7.986], [5.347, 9.317, 7.738], [9.937, 8.491, 6.002], [5.214, 8.133, 8.853], [2.143, 9.734, 5.927], [0.278, 3.726, 12.098], [4.824, 8.591, 11.988], [3.829, 8.039, 9.641], [8.95, 9.59, 11.484], [5.153, 6.782, 7.938], [8.458, 3.424, 8.077], [3.043, 3.734, 12.559], [2.932, 2.97, 8.992], [3.219, 10.311, 10.563], [5.375, 6.476, 6.341], [7.613, 8.874, 12.082], [8.534, 5.994, 7.837], [2.142, 8.274, 11.659], [9.028, 3.075, 6.579], [0.743, 1.269, 15.988], [9.849, 4.908, 9.881], [8.937, 9.77, 6.092], [0.742, 6.207, 11.651], [9.098, 7.178, 5.465], [3.725, 9.862, 5.486], [1.899, 6.135, 6.985], [8.453, 10.467, 10.218], [8.52, 4.809, 8.948], [6.328, 8.001, 11.631], [2.922, 4.879, 6.746], [5.168, 9.394, 6.11], [10.449, 7.977, 7.456], [9.355, 6.669, 15.645], [0.84, 8.941, 5.223], [6.381, 7.927, 9.983], [1.389, 1.604, 12.354], [9.614, 0.087, 12.535], [1.814, 3.131, 11.803], [6.382, 10.398, 5.677], [2.355, 1.893, 7.938], [0.897, 7.606, 10.866], [4.157, 2.194, 9.743], [7.056, 3.38, 10.956], [8.192, 1.866, 5.883], [4.417, 0.901, 10.665], [2.261, 3.598, 5.954], [1.374, 7.286, 9.358], [8.988, 4.465, 5.728], [10.107, 5.095, 11.466], [7.669, 5.926, 13.352], [3.958, 2.541, 22.352], [1.426, 3.604, 15.363], [2.669, 4.294, 22.722], [3.091, 4.462, 16.045], [1.293, 4.293, 21.252], [0.17, 9.544, 20.955], [7.95, 6.036, 20.761], [7.945, 9.538, 20.761], [2.446, 9.448, 14.109], [3.955, 9.541, 22.352], [3.801, 7.627, 18.765], [5.424, 6.042, 20.954], [5.109, 7.791, 22.773], [1.87, 4.311, 19.128], [2.697, 9.542, 20.769], [2.366, 6.195, 18.61], [2.924, 2.622, 17.052], [0.096, 0.434, 17.699], [9.541, 2.138, 17.766], [7.915, 7.79, 22.713], [9.035, 4.723, 18.514], [2.434, 6.408, 16.412], [1.292, 7.794, 21.254], [9.712, 5.102, 15.762], [2.664, 0.792, 22.724], [3.331, 9.641, 18.666], [1.949, 9.4, 17.14], [3.96, 6.041, 22.35], [1.425, 0.57, 19.116], [6.544, 4.293, 21.247], [6.968, 0.681, 19.141], [10.355, 7.794, 22.777], [5.111, 4.292, 22.774], [2.667, 7.794, 22.725], [9.263, 2.482, 14.191], [0.686, 7.252, 18.954], [9.203, 9.541, 22.345], [2.7, 6.045, 20.768], [0.173, 2.544, 20.956], [5.419, 9.544, 20.957], [3.257, 1.755, 14.609], [9.205, 2.543, 22.345], [6.94, 9.001, 17.098], [1.91, 8.245, 15.55], [5.106, 0.793, 22.776], [3.696, 2.867, 18.809], [7.913, 0.794, 22.71], [10.354, 0.792, 22.774], [4.744, 2.904, 13.455], [6.78, 4.884, 16.892], [7.916, 4.295, 22.722], [7.715, 2.798, 16.143], [6.536, 0.793, 21.244], [7.947, 2.55, 20.762], [5.746, 6.158, 18.011], [0.176, 6.044, 20.961], [10.358, 4.291, 22.776], [4.1, 0.919, 19.21], [1.29, 0.793, 21.252], [9.205, 6.04, 22.348], [6.431, 4.525, 19.26], [8.74, 7.253, 17.048], [6.539, 7.793, 21.244], [4.034, 4.927, 17.904], [9.104, 6.54, 18.934], [8.25, 2.869, 11.988], [8.228, 6.922, 14.49], [2.698, 2.539, 20.77], [10.006, 3.098, 15.925], [5.421, 2.544, 20.956], [7.524, 3.197, 18.186], [7.017, 7.558, 19.012], [5.54, 0.852, 18.38], [8.993, 9.748, 18.172], [7.216, 10.497, 15.91], [7.016, 4.148, 15.601], [5.865, 7.462, 16.537], [7.773, 2.96, 13.564], [8.109, 10.175, 19.321], [5.585, 2.423, 17.97], [5.19, 9.859, 17.738], [2.711, 0.566, 13.349], [4.607, 4.288, 14.906], [6.533, 2.045, 14.071], [7.122, 1.416, 15.373], [9.903, 1.861, 12.598], [0.109, 7.652, 15.255], [8.836, 5.568, 12.293], [2.123, 2.058, 15.708]]}, "structure_after_r2SCAN": {"cell_angstrom": [10.5, 10.5, 28.0], "elements": "O O O O O O O O Si O Si O O O Si O Si O O Si O Si O O Si Si Si O O O Si O O O Si O Si O O O Si O O O O O O O O Si Si Si Si O Si O O O O Si O O Si O Si O Si O O O Si Si Hf O O Hf Hf O O O O Hf O O O O O Hf O Hf O O O O Hf O O Hf O Hf O Hf O O O O O O Hf O O O O Hf Hf Hf O Hf O O Hf O O O Hf O Hf O O O Hf Hf O O Hf O Hf O O O Hf O Hf O Be O O Be O Be Be O O Ga O O Be Ga O O Be", "tags": "00101010110110110010100000011110010101010110100010100010111100111010101121212222121221211112112121121212221122221211212211212212212211211112121111111111111111111", "positions_angstrom": [[5.346, 7.885, 5.542], [6.791, 5.822, 5.943], [5.836, 0.251, 10.206], [0.037, 2.566, 6.758], [6.54, 6.848, 12.468], [3.437, 4.273, 8.177], [5.764, 3.807, 11.827], [1.665, 0.792, 5.79], [3.573, 8.931, 11.063], [7.058, 2.336, 9.903], [1.586, 2.216, 6.552], [7.324, 4.83, 10.02], [10.141, 8.688, 11.03], [2.336, 8.826, 7.288], [7.249, 0.797, 9.543], [1.86, 3.286, 10.161], [7.77, 0.373, 6.391], [4.191, 5.452, 5.918], [7.451, 4.924, 14.109], [1.474, 7.513, 7.765], [4.393, 1.439, 12.334], [8.383, 5.905, 6.212], [7.542, 0.557, 7.986], [5.347, 9.317, 7.738], [9.937, 8.491, 6.002], [5.214, 8.133, 8.853], [2.143, 9.734, 5.927], [0.295, 3.896, 12.08], [4.898, 8.778, 11.993], [3.854, 8.165, 9.678], [9.033, 9.805, 11.495], [5.153, 6.782, 7.938], [8.458, 3.424, 8.077], [3.061, 3.978, 12.477], [2.932, 2.97, 8.992], [3.288, 10.476, 10.673], [5.375, 6.476, 6.341], [7.671, 9.084, 12.026], [8.534, 5.994, 7.837], [2.207, 8.4, 11.691], [9.028, 3.075, 6.579], [0.913, 1.956, 15.996], [9.854, 4.95, 9.865], [8.937, 9.77, 6.092], [0.803, 6.333, 11.594], [9.098, 7.178, 5.465], [3.725, 9.862, 5.486], [1.899, 6.135, 6.985], [8.563, 10.648, 10.2], [8.52, 4.809, 8.948], [6.384, 8.207, 11.595], [2.922, 4.879, 6.746], [5.168, 9.394, 6.11], [10.449, 7.977, 7.456], [9.422, 7.262, 15.605], [0.84, 8.941, 5.223], [6.408, 8.021, 9.961], [1.439, 1.829, 12.462], [9.614, 0.338, 12.57], [1.831, 3.302, 11.789], [6.382, 10.398, 5.677], [2.355, 1.893, 7.938], [0.964, 7.765, 10.877], [4.198, 2.276, 9.736], [7.061, 3.526, 10.971], [8.192, 1.866, 5.883], [4.502, 1.052, 10.737], [2.261, 3.598, 5.954], [1.404, 7.398, 9.367], [8.988, 4.465, 5.728], [10.14, 5.258, 11.423], [7.8, 6.296, 13.312], [4.214, 3.466, 22.37], [1.587, 4.263, 15.311], [2.925, 5.22, 22.74], [3.193, 5.191, 16.009], [1.549, 5.218, 21.27], [0.426, 10.469, 20.973], [8.206, 6.962, 20.779], [8.201, 10.463, 20.778], [2.609, 9.848, 14.146], [4.211, 10.466, 22.37], [3.875, 8.57, 18.807], [5.68, 6.967, 20.972], [5.365, 8.716, 22.791], [2.108, 5.182, 19.159], [2.953, 10.467, 20.787], [2.568, 7.048, 18.591], [3.097, 3.385, 17.052], [0.335, 1.172, 17.75], [9.791, 2.908, 17.792], [8.171, 8.715, 22.731], [9.189, 5.525, 18.569], [2.564, 7.15, 16.421], [1.548, 8.719, 21.271], [9.822, 5.706, 15.777], [2.92, 1.717, 22.741], [3.516, 10.552, 18.666], [2.039, 10.216, 17.195], [4.216, 6.966, 22.368], [1.685, 1.476, 19.128], [6.8, 5.218, 21.265], [7.243, 1.63, 19.131], [10.611, 8.719, 22.795], [5.367, 5.217, 22.792], [2.923, 8.72, 22.743], [9.327, 2.884, 14.235], [0.823, 8.015, 18.816], [9.459, 10.466, 22.362], [2.956, 6.97, 20.786], [0.429, 3.469, 20.974], [5.675, 10.469, 20.975], [3.367, 2.203, 14.662], [9.461, 3.468, 22.363], [7.088, 9.734, 17.153], [1.919, 8.925, 15.673], [5.362, 1.718, 22.794], [3.89, 3.714, 18.804], [8.169, 1.719, 22.727], [10.61, 1.718, 22.791], [4.771, 3.326, 13.488], [6.961, 5.585, 16.828], [8.172, 5.22, 22.74], [7.902, 3.417, 16.229], [6.792, 1.718, 21.262], [8.203, 3.476, 20.779], [5.995, 6.856, 17.943], [0.432, 6.97, 20.978], [10.614, 5.216, 22.793], [4.352, 1.796, 19.286], [1.546, 1.718, 21.269], [9.461, 6.966, 22.365], [6.664, 5.356, 19.274], [8.797, 7.913, 16.986], [6.795, 8.718, 21.261], [4.23, 5.76, 17.862], [9.29, 7.357, 18.902], [8.251, 3.121, 12.043], [8.354, 7.378, 14.376], [2.954, 3.464, 20.788], [10.152, 3.695, 15.882], [5.677, 3.469, 20.974], [7.755, 3.933, 18.271], [7.204, 8.399, 19.0], [5.744, 1.72, 18.414], [9.227, 10.511, 18.244], [7.527, 11.142, 15.936], [7.215, 4.713, 15.634], [5.987, 8.245, 16.55], [7.831, 3.38, 13.598], [8.336, 11.054, 19.324], [5.77, 3.28, 17.983], [5.399, 10.735, 17.77], [2.85, 0.962, 13.416], [4.594, 4.868, 14.779], [6.573, 2.573, 14.209], [7.322, 2.047, 15.46], [9.904, 2.105, 12.677], [0.159, 8.274, 15.257], [8.906, 5.843, 12.232], [2.29, 2.735, 15.705]]}, "run_times": ["melt and quench of 2 cells with the learned potential PET-MAD, 64 runs (161 atoms): 1,880 to 5,848 s each on 4 vCPUs (AMD EPYC, Intel Xeon).", "r²SCAN relaxation, 127 runs (161 atoms): 128 to 845 s each on 16 vCPUs (AMD EPYC, Intel Xeon).", "HSE06 single point, 4 runs (161 atoms): 317 to 617 s each on 16 vCPUs (AMD EPYC)."]}